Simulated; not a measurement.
{"what": "The passage of one Si atom through graphene with a divacancy whose 4 rim atoms are replaced by N and O in turn.", "series": ["Non-metal atoms through graphene with a divacancy whose 4 rim atoms are replaced by N and O in turn (the atom changes)", "Si atoms through openings in graphene (the opening changes)"], "method": "Plane-wave PAW DFT in VASP 6.6.1, with Gaussian smearing of 0.05 eV, and a correction of the energy for the cell's dipole. Structures, and every value that names no other method, are from r²SCAN+rVV10 on a shifted 2×2 k-mesh, at its own lattice constant. Structures, paths and vibrations are on quicker settings (450 eV, coarser grids and softer datasets), and the values under energies are single points at 500 eV. At each minimum and top the next lower total moment was tried too. So was the next higher, if the free guest and the empty sheet have that much, if moments were opposed, or if the gap for turning a spin was under 1.2 eV. Where a low-lying state had two or more unpaired electrons on separate atoms, one start with those opposed was tried as well. The values of HSE06+D3(BJ), rev-vdW-DF2, RPBE+D3(0) are single points at those structures, from r²SCAN+rVV10's lowest spin state and any of another total within 0.4 eV, and not their own minima or saddles. D3 is added by the library dftd3, with no three-body term. Each value under energies includes the change that r²SCAN+rVV10 gave on a shifted 4×4 k-mesh. The periodic cell is neutral, with one guest, and the sheet free-standing, with no substrate or field. Spin is collinear, with no spin–orbit coupling. Energies are static, with no zero-point or thermal terms, except where they say so.", "search": "The learned potential PET-MAD-S 1.6 proposed the structures: it dropped the atom on up to ten spots of each face (or of one, where they're alike) and put it at 16 random places in the sheet, all within 2.5 Å of the defect's middle, and relaxed 4 ways through, of which 2 had their minima relaxed in DFT. The minima and tops given here were then relaxed in r²SCAN+rVV10, with every atom free and the cell fixed, by our own optimiser. A hop's images were roughly relaxed across it, each with a spring to its proposed place, and its saddle was then converged with no spring. A saddle's order was tested only in the guest's own vibrations. The atom was also dropped into the widest channel in r²SCAN+rVV10 itself, and straight over the potential's best landing if that lay within the sheet and no other drop had reached it. The path is the lowest over all those hops, which may be joined through copies by symmetry. Hops that looked far lower than the highest weren't climbed. No path was tried on which the atom stays behind in place of one of the sheet's, or carries one away, so a lower route may exist.", "lab_check": "This kind missed its only measured barrier: r²SCAN+rVV10 gives 4.2 eV for H through flat graphene, four times the 1.0 eV that one lab infers for it (Sun et al., arXiv:1912.09220), perhaps of another process. H's binding to graphene is within 3% of a value inferred from its lifetime on graphite, and Si's bond in graphene's vacancy within 4% of its imaged length. Six of seven observed sites or moments are right. The exception is H on h-BN, which is seen on B in a thin film, and here rests unbonded. Nothing is checked for the chalcogenides, or for a barrier at a defect.", "known_errors": "The search can miss a lower path or minimum. Two random cases that were searched again, harder and from another seed, gave the same within 1 meV, which is too few to say how often. The cell's size is still untested for atoms. The other functionals are at the main one's lattice constant, so part of their spread is strain. In graphene and h-BN, RPBE gains about 0.8 eV for each Å by which the sheet's bonds lengthen in all, which can be most of a low barrier, and rev-vdW-DF2 a third of that. ", "definitions": "A minimum counts if the guest has pulled none of the sheet's atoms from its place and lies within 3.3 Å of the defect's axis, or else only where no other was found. A landing is the lowest such one that an atom dropped from that side relaxed into, which can lie within the sheet, or any lower one on the paths at over 0.5 Å from the middle on that side, if the way from there has the same top. A barrier is the path's top over that landing, so it leaves out the energy to get away again afterwards. The binding energy is the free atom's and the empty sheet's, less that of the deepest minimum that counts, which needn't lie on the path. A height is over the sheet's middle plane, as that lies about the atom. ", "empty_sheet": {"cell": "C66O2N2", "lattice_constant_A": 2.456, "faces_are_alike": true, "widest_straight_channel_radius_to_the_nuclei_A": 1.88, "buckling_A": 0.01, "cell_moment_muB": 0, "about": "It was relaxed from the lowest form that an earlier search, in our DFT code, had found from starts near the plain cut. One whose atoms have hopped to other sites could be lower.", "largest_move_as_the_opening_relaxed_A": 0.11}, "free_atom_moment_muB": {"r²SCAN+rVV10": 2.0, "HSE06+D3(BJ)": 2.0, "rev-vdW-DF2": 2.0, "RPBE+D3(0)": 2.0}, "outcome": "A trap lies on the path, out of which the atom has to climb about 2.5 eV in r²SCAN+rVV10, more than the barrier from above. In r²SCAN+rVV10 the top lies 2.4 eV under the free atom, so the barrier and any rate are only those of moving between two bound sites, and not of getting free. In r²SCAN+rVV10 the opening holds the atom 3.3 eV more tightly than the perfect sheet's face does, so getting away costs more than passing.", "energies": {"binding_energy_eV": {"r²SCAN+rVV10": 3.83, "HSE06+D3(BJ)": 3.74, "rev-vdW-DF2": 3.67, "RPBE+D3(0)": 3.22}, "top_over_the_free_atom_eV": {"r²SCAN+rVV10": -2.36, "HSE06+D3(BJ)": -2.26, "rev-vdW-DF2": -2.4, "RPBE+D3(0)": -2.06}, "deepest_minimum_over_an_adatom_on_the_perfect_sheet_eV": {"r²SCAN+rVV10": -3.26, "HSE06+D3(BJ)": -3.2, "rev-vdW-DF2": -2.99, "RPBE+D3(0)": -2.79}, "top_over_an_adatom_on_the_perfect_sheet_eV": {"r²SCAN+rVV10": -1.79, "HSE06+D3(BJ)": -1.72, "rev-vdW-DF2": -1.72, "RPBE+D3(0)": -1.63}}, "the_guest's_vibrations_per_cm": {"about": "Harmonic, and negative where imaginary. The sheet is held still, so the top's lowest, which is taken as the one along the path, can be real. Those under about 100, or 200 for H, are within the noise.", "at_the_landing_from_above": [344, 499, 648], "at_the_top": [280, 384, 501]}, "what_zero_point_energy_would_add_to_the_barrier_eV": -0.04, "landing_from_above": {"nearest_neighbours_A": {"O": [1.65], "C": [1.8, 1.92], "N": [1.82]}, "moment_in_the_guest's_paw_sphere_muB": 0.0, "guest_bader_charge_e": 2.66, "largest_move_of_a_sheet_atom_A": 1.72, "sheet_bonds_opened": ["C–O from 1.37 to 2.67 Å"], "cell_moment_muB": 0}, "top_of_the_path": {"height_A": -1.3, "nearest_neighbours_A": {"O": [1.66], "C": [1.89], "N": [1.99]}, "moment_in_the_guest's_paw_sphere_muB": 0.0, "guest_bader_charge_e": 1.68, "largest_move_of_a_sheet_atom_A": 0.98, "sheet_bonds_opened": ["C–O from 1.37 to 2.41 Å"], "cell_moment_muB": 0, "energy_of_deforming_the_sheet_alone_eV": 4.95}, "lower_minimum_with_an_atom_of_the_sheet_out_of_its_place": {"under_the_deepest_that_counts_on_the_quicker_settings_eV": 0.98, "height_A": -0.22, "from_the_axis_A": 1.44, "nearest_neighbours_A": {"O": [1.54], "C": [1.84, 1.85]}, "sheet_bonds_opened": ["C–O from 1.37 to 3.02 Å", "C–O from 1.37 to 2.95 Å"]}, "path": {"about": "From above to below, in r²SCAN+rVV10 on the quicker settings and the coarser mesh. Energies count from the landing from above, and the images' include the smearing's entropy. Images are only roughly relaxed, on springs, and can lie a few per cent over a saddle. Of two humps in a hop that mirror each other only one was climbed.", "steps": [{"minimum_eV": 0.0, "height_A": 0.12, "nearest_neighbours_A": {"O": [1.65], "C": [1.8, 1.92], "N": [1.82]}}, {"hop": "climbed", "top_eV": 0.16, "images_height_A": [0.12, -0.05, 0.17, -0.02, -0.22], "images_eV": [0.0, 0.16, -0.49, -0.89, -0.98], "images_cell_moment_muB": [0.0, 0.0, 0.0, 0.0, 0.0]}, {"minimum_eV": -0.98, "height_A": -0.22, "nearest_neighbours_A": {"O": [1.54], "C": [1.84, 1.85]}}, {"hop": "climbed", "top_eV": 1.49, "images_height_A": [-0.22, 0.06, -0.04, -0.5, -1.04, -1.25, -1.3, -1.16, -0.88, -0.48, -0.11], "images_eV": [-0.98, -0.43, 0.04, 0.63, 0.56, 0.99, 1.49, 0.82, 0.36, 0.14, 0.0], "images_cell_moment_muB": [0.0, 0.0, 0.0, 0.0, 0.0, 0.0, 0.0, 0.0, 0.0, 0.0, 0.0], "its_dips_relaxed": [{"minimum_eV": 0.53, "height_A": -0.95, "nearest_neighbours_A": {"O": [1.67], "C": [1.83], "N": [1.92]}}]}, {"minimum_eV": 0.0, "height_A": -0.12, "nearest_neighbours_A": {"O": [1.65], "C": [1.8, 1.92], "N": [1.82]}}], "crosses_this_far_from_the_axis_A": 1.4, "higher_paths_tops_eV": [2.1]}, "structures": {"about": "Cartesian positions in Å, from r²SCAN+rVV10, of the guest and then of 24 of the sheet's atoms about its way.", "cell": [[14.737, 0.0, 0.0], [-7.368, 12.762, 0.0], [0.0, 0.0, 14.0]], "empty": ["C -1.79 2.49 0.00", "O -0.58 1.84 0.00", "C -1.82 3.90 0.00", "O 0.58 -1.84 0.00", "C 1.79 -2.49 0.00", "N 1.84 0.40 0.00", "C 2.99 -0.27 0.00", "C 0.62 2.51 0.00", "C 1.85 1.75 0.00", "C -0.61 4.62 0.00", "C 0.63 3.90 0.00", "C 2.98 -1.73 0.00", "C 3.07 2.50 0.00", "C 1.85 4.62 0.00", "C -4.28 -0.38 0.00", "C -4.30 -1.79 0.00", "C -3.07 -2.50 0.00", "C -2.99 0.27 0.00", "N -1.84 -0.40 0.00", "C -4.24 2.45 0.00", "C -2.98 1.73 0.00", "C -0.63 -3.90 0.00", "C -1.85 -1.75 0.00", "C -0.62 -2.51 0.00"], "landing_from_above": ["Si -0.71 1.17 -0.25", "C -1.96 2.43 0.03", "O 0.05 1.74 -1.60", "C -1.87 3.84 -0.04", "O 0.60 -1.81 -0.04", "C 1.81 -2.49 -0.01", "N 1.91 0.41 -0.10", "C 3.04 -0.30 -0.01", "C 0.73 2.41 -0.44", "C 1.97 1.74 -0.18", "C -0.61 4.55 -0.18", "C 0.62 3.86 -0.28", "C 3.01 -1.75 0.01", "C 3.13 2.49 -0.04", "C 1.84 4.59 -0.14", "C -4.31 -0.36 0.14", "C -4.30 -1.78 0.05", "C -3.04 -2.44 -0.01", "C -3.12 0.35 0.09", "N -1.84 -0.25 -0.09", "C -4.37 2.48 0.21", "C -3.16 1.77 0.16", "C -0.63 -3.88 -0.01", "C -1.80 -1.69 -0.05", "C -0.62 -2.46 -0.04"], "top_of_the_path": ["Si -1.06 1.09 -1.67", "C -2.06 2.44 -0.80", "O 0.12 1.42 -0.56", "C -1.89 3.84 -0.53", "O 0.59 -1.78 -0.19", "C 1.80 -2.45 -0.02", "N 1.96 0.41 0.47", "C 3.07 -0.28 0.40", "C 0.83 2.38 -0.07", "C 2.01 1.76 0.44", "C -0.62 4.51 -0.36", "C 0.65 3.80 -0.14", "C 3.01 -1.73 0.19", "C 3.17 2.52 0.49", "C 1.85 4.57 0.08", "C -4.36 -0.37 -0.09", "C -4.33 -1.78 -0.12", "C -3.07 -2.45 -0.22", "C -3.16 0.33 -0.33", "N -1.96 -0.28 -0.54", "C -4.37 2.49 -0.08", "C -3.20 1.78 -0.40", "C -0.64 -3.84 -0.14", "C -1.85 -1.68 -0.36", "C -0.63 -2.43 -0.25"]}, "run_times": ["r²SCAN+rVV10 relaxations of the perfect sheet's unit in VASP, at eight lattice constants (2 atoms): 292 s on 8 vCPUs (AMD EPYC).", "r²SCAN+rVV10 relaxation in VASP, with any trials of other spin states, 9 runs (70 to 71 atoms): 1,140 to 16,144 s each on 16 vCPUs (AMD EPYC, Intel Xeon).", "a search for resting places and paths, by the learned potential PET-MAD-S 1.6 (71 atoms): 754 s on 8 vCPUs (AMD EPYC).", "r²SCAN+rVV10 relaxation of one image across its path, in VASP, 25 runs (71 atoms): 937 to 5,463 s each on 16 vCPUs (AMD EPYC, Intel Xeon).", "r²SCAN+rVV10 search for a saddle in VASP, with the guest's vibrations and any trials of other spin states there, 4 runs (71 atoms): 2,903 to 8,216 s each on 16 vCPUs (AMD EPYC, Intel Xeon).", "r²SCAN+rVV10 search for the lowest crossing of two spin states, in VASP (71 atoms): 18,832 s on 16 vCPUs (AMD EPYC).", "r²SCAN+rVV10 search for a saddle in VASP, which didn't settle (71 atoms): 3,222 s on 16 vCPUs (AMD EPYC).", "single points in VASP, with any trials of other spin states, by r²SCAN+rVV10, rev-vdW-DF2, RPBE+D3(0), 3 runs (70 to 71 atoms): 3,628 to 6,296 s each on 16 vCPUs (AMD EPYC, Intel Xeon).", "single points in VASP, with any trials of other spin states, by r²SCAN+rVV10, HSE06+D3(BJ), 3 runs (70 to 71 atoms): 1,699 to 2,353 s each on 32 vCPUs (AMD EPYC, Intel Xeon).", "single points in VASP, with any trials of other spin states, by r²SCAN+rVV10 (70 atoms): 7,755 s on 16 vCPUs (AMD EPYC).", "the guest's vibrations by finite differences, in r²SCAN+rVV10, in VASP (71 atoms): 1,420 s on 16 vCPUs (Intel Xeon).", "single points in VASP, with any trials of other spin states, by r²SCAN+rVV10, rev-vdW-DF2, RPBE+D3(0) (1 atoms): 624 s on 8 vCPUs (AMD EPYC).", "single points in VASP, with any trials of other spin states, by r²SCAN+rVV10, HSE06+D3(BJ) (1 atoms): 360 s on 8 vCPUs (AMD EPYC).", "single points in VASP, with any trials of other spin states, by r²SCAN+rVV10 (1 atoms): 328 s on 8 vCPUs (AMD EPYC)."]}